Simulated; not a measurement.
{"subject": "Diffusion of one Pt adatom on monolayer MoTe₂", "series": ["Adatoms on monolayer MoTe₂, in which the adatom changes", "Pt adatoms on free-standing monolayers, in which the monolayer changes"], "substrate": "The cell has Mo₁₆Te₃₂ and one adatom, in 14.16 × 14.16 Å at 60°, and is 19.1 Å high. The sheet is free-standing, with no atom held, and its unstrained r²SCAN+rVV10 lattice constant is 3.540 Å. The clean slab was relaxed in each semilocal method, also from one random shake, which found nothing lower by over 0.02 eV.", "method": {"r²SCAN+rVV10": "Plane-wave PAW in the DFT code, with a cutoff of 570 eV (the middle of a smooth one), 2 × 2 k-points centred on Γ, Gaussian smearing of 0.01 eV extrapolated to zero, and a dipole correction. Spin is collinear, with a free moment. Each site and saddle is converged to 0.03 eV/Å on DFT's own forces, and each saddle's DFT curvature along its path is negative or nearly zero, unless a doubt says otherwise. Forces had an SCF tolerance of 1e-6 eV an atom, which is looser than the default. Each energy had the default, and the program's search for lower electronic states.", "rev-vdW-DF2": "Converged in the same way at its own lattice constant (-0.0%), with a cutoff of 420 eV. Its points began at r²SCAN+rVV10's, and it had no search of its own for other sites or paths.", "PBEsol": "Converged in the same way at its own lattice constant (-1.4%), with a cutoff of 420 eV. Its points began at r²SCAN+rVV10's, and it had no search of its own for other sites or paths.", "HSE06+D3(BJ)": "Single points on r²SCAN+rVV10's structures, at 420 eV, with the search for lower electronic states. D3 has its published weights, under which its coefficients can jump along a path, so the barriers are HSE06's without it. Only each route's highest saddle was repeated.", "search": "The learned potential PET-MAD-S v1.6.0, corrected to this case's 16 r²SCAN+rVV10 points, proposed the structures. From 8 unlike places it found 3 sites and traced 2 paths between sites. Exchange with the surface's atoms isn't covered. Every energy here is DFT's, but which sites a saddle joins, and the stability of each point in other directions, rest on that corrected potential.", "left_out": "The energies have no zero-point or thermal part, and no spin–orbit coupling. The cell is neutral, and the surface has no defects but those named."}, "known_errors": ["Against 87 measured barriers on flat faces, mostly of metals, r²SCAN+rVV10's median error is 26% (0.08 eV), more often too high than too low, which misses our mark of 20%. Between cases that share an adatom or a substrate and differ by over 0.1 eV, it has the right order in 169 of 186 pairs, with a mean error of 47% of the mean difference. The measurements have errors too, and those of different laboratories sometimes differ severalfold. Only 9 of them aren't on metals (Ge(001), Si(001), TiO2(110), graphene), and there the median error is 31% (0.09 eV), or 26% in PBEsol.", "Against 26 measured adsorption energies of metal atoms, nearly all on metals, r²SCAN+rVV10's median error is 26% (0.53 eV; always guessing the measured median gives 15%), and it binds too strongly in 21. That misses our mark of 10%.", "A harder search from other starts, begun on another potential, was made for 10 random cases of this sort. It changed 1 of 8 barriers by over 0.03 eV (+0.03 eV), and 1 more had a value in only one of the searches. Rearranged structures are only met by chance, and it met one over 0.1 eV below the usual search's lowest in none of those cases. In one its lowest site was 0.4 eV (15%) higher.", "In 5 random cases on sheets, a wider cell changed barriers by a mean of 0.01 eV (2% of their mean size) and at most 0.02 eV, and adsorption energies by a mean of 0.03 eV (1% of their mean size) and at most 0.08 eV. In 1 case the larger cell gave no barrier."], "meanings": "An adsorption energy is from the clean slab and the free atom, and is negative where the atom binds. A barrier for hopping is the highest saddle on the lowest route that was found from the adatom's lowest site to a copy of it, less that site's energy. A structure counts as rearranged, and not as a site, if an atom of the slab has left its place, or if the adatom lies over 2 Å below where it would touch the slab from above (by covalent radii).", "energies_eV": {"barrier for hopping, in the easiest direction": {"r²SCAN+rVV10": 0.734, "rev-vdW-DF2": 0.6, "PBEsol": 0.709, "HSE06": 0.661}, "adsorption energy": {"r²SCAN+rVV10": -3.614, "rev-vdW-DF2": -3.51, "PBEsol": -3.998, "HSE06+D3(BJ)": -3.626}}, "agreement_between_methods": ["The barrier for hopping spans 0.134 eV among these 4 methods, or 20% of their mean size.", "The adsorption energy spans 0.488 eV among these 4 methods, or 13% of their mean size.", "They agree on the sign of each energy that more than one of them gives."], "rates_per_second": {"about": "At 25, 100, 250 and 400 °C, for crossing one copy of that saddle from the site that its barrier counts from, by transition-state theory with no tunnelling or recrossing. Every method takes r²SCAN+rVV10's prefactors, which treat the adatom alone, on a held slab, as a quantum harmonic oscillator. The prefactors haven't been checked against measurements, and an error of 0.1 eV in a barrier changes a rate 49-fold at 25 °C and 5.6-fold at 400 °C.", "hopping, in the easiest direction": {"prefactor": "4.1e12, 4.1e12, 4.0e12, 4.0e12 (from vibrations of 3.4, 3.4 and 3.6 THz at the site, and 2.8 and 3.6 THz across the saddle)", "r²SCAN+rVV10": "1.6e0, 4.9e2, 3.4e5, 1.3e7", "rev-vdW-DF2": "2.9e2, 3.2e4, 6.7e6, 1.3e8", "PBEsol": "4.2e0, 1.1e3, 6.0e5, 2.0e7", "HSE06": "2.7e1, 4.8e3, 1.7e6, 4.5e7", "fastest_over_slowest": "1.8e2, 65, 20, 10"}}, "routes_in_r²SCAN+rVV10": {"barrier for hopping, in the easiest direction": "Routes of this height span the whole plane. On the corrected potential one of them has 2 moves, of 2.1 and 2.1 Å, and advances by (1.8, 3.1) Å."}, "sites_and_saddles_in_r²SCAN+rVV10": {"lowest site": {"place": "the site above Mo", "nearest_neighbours_A": "3 Te at 2.52, 1 Mo at 2.82", "height_over_the_clean_slab's_outermost_atom_A": 1.16, "most_displaced_atom_of_the_slab": "Te, by 0.24 Å", "adatom's_Bader_charge_e": -0.5, "adatom's_Hirshfeld_moment_muB": 0.0, "highest_filled_and_lowest_empty_level_at_the_sampled_k_points_from_the_vacuum_eV": {"r²SCAN+rVV10": [-5.09, -3.74], "HSE06+D3(BJ)": [-5.24, -3.52]}, "atoms_around_the_adatom_A": "Pt 0.00 0.00 0.00; Te 1.97 1.14 -1.08; Te -1.97 1.14 -1.08; Te 0.00 -2.27 -1.08; Mo 0.00 0.00 -2.82; Te 3.56 -2.05 -1.16; Te 0.00 4.11 -1.15; Te -3.56 -2.05 -1.15"}, "saddle of the hop": {"energy_over_the_lowest_site_eV": 0.734, "place": "1.0 Å from the site above Mo", "nearest_neighbours_A": "2 Te at 2.49", "height_over_the_clean_slab's_outermost_atom_A": 1.7, "most_displaced_atom_of_the_slab": "Mo, by 0.04 Å", "adatom's_Bader_charge_e": -0.38, "adatom's_Hirshfeld_moment_muB": 0.0, "highest_filled_and_lowest_empty_level_at_the_sampled_k_points_from_the_vacuum_eV": {"r²SCAN+rVV10": [-5.05, -4.04], "HSE06+D3(BJ)": [-5.23, -3.77]}, "adatom's_rough_share_of_the_motion_along_the_path": 0.92, "atoms_around_the_adatom_A": "Pt 0.00 0.00 0.00; Te -0.93 1.54 -1.73; Te 0.86 -1.58 -1.73; Te 2.62 1.51 -1.70; Te -2.67 -1.54 -1.69; Mo 0.89 0.51 -3.53"}, "other site 1": {"energy_over_the_lowest_site_eV": 0.6, "place": "a hexagon's centre", "nearest_neighbours_A": "3 Te at 2.59", "height_over_the_clean_slab's_outermost_atom_A": 1.6, "most_displaced_atom_of_the_slab": "Mo, by 0.03 Å", "adatom's_Bader_charge_e": -0.38, "adatom's_Hirshfeld_moment_muB": 0.0, "highest_filled_and_lowest_empty_level_at_the_sampled_k_points_from_the_vacuum_eV": {"r²SCAN+rVV10": [-5.11, -4.14]}, "atoms_around_the_adatom_A": "Pt 0.00 0.00 0.00; Te 0.00 2.05 -1.58; Te -1.77 -1.02 -1.58; Te 1.77 -1.02 -1.58; Mo 1.78 1.03 -3.39; Mo -1.78 1.03 -3.39; Mo 0.00 -2.05 -3.39"}}, "clean_surface": {"band_edges_on_a_Γ_centred_3x3_mesh_from_the_vacuum_eV": {"r²SCAN+rVV10": [-5.07, -3.9], "HSE06+D3(BJ)": [-5.21, -3.7]}, "the_same_at_the_k_points_of_the_adatom's_runs,_which_can_miss_the_edges": {"r²SCAN+rVV10": [-5.17, -3.78], "HSE06+D3(BJ)": [-5.31, -3.57]}}, "free_atom": {"moment_muB": {"r²SCAN+rVV10": 2.0, "rev-vdW-DF2": 2.0, "PBEsol": 2.0, "HSE06+D3(BJ)": 2.0}, "has_fractional_occupations_in": ["rev-vdW-DF2", "PBEsol"]}, "run_times": ["r²SCAN+rVV10 scan of a sheet's lattice constant in the DFT code (3 atoms): 17 s on 8 vCPUs (AMD EPYC).", "r²SCAN+rVV10 relaxation of a clean slab (48 atoms): 219 s on 16 vCPUs (AMD EPYC).", "search for sites and paths on the learned potential PET-MAD-S v1.6.0 (49 atoms): 56 s on 8 vCPUs (Intel Xeon).", "r²SCAN+rVV10 single points that steer the search in the DFT code, 4 runs (49 atoms): 16 to 24 s each on one H100.", "search for sites and paths on the learned potential PET-MAD-S v1.6.0, corrected to the DFT points so far, 3 runs (49 atoms): 60 to 145 s each on 8 vCPUs (AMD EPYC, Intel Xeon).", "r²SCAN+rVV10 points that settle a minimum, and its search for lower states, in the DFT code, 2 runs (49 atoms): 51 to 53 s each on one H100.", "r²SCAN+rVV10 points that settle a saddle, and its search for lower states, in the DFT code (49 atoms): 66 s on one H100.", "r²SCAN+rVV10 single point of a clean slab, with the search for lower states, in the DFT code (48 atoms): 539 s on 16 vCPUs (Intel Xeon 6975P-C).", "r²SCAN+rVV10 states of a free atom in the DFT code (1 atoms): 323 s on 8 vCPUs (AMD EPYC).", "r²SCAN+rVV10 single point of a clean slab, for its band edges, in the DFT code (48 atoms): 10 s on 32 vCPUs (Intel Xeon).", "r²SCAN+rVV10 single points for the adatom's vibrations in the DFT code, 2 runs (49 atoms): 27 s each on one H100.", "rev-vdW-DF2 scan of a sheet's lattice constant in the DFT code (3 atoms): 22 s on 8 vCPUs (AMD EPYC).", "rev-vdW-DF2 relaxation of a clean slab, 2 runs (48 atoms): 20 to 241 s each on 16 vCPUs (Intel Xeon 6975P-C, Intel Xeon Platinum 8488C).", "rev-vdW-DF2 single point of a clean slab, with the search for lower states, in the DFT code (48 atoms): 79 s on 16 vCPUs (AMD EPYC).", "rev-vdW-DF2 states of a free atom in the DFT code (1 atoms): 41 s on 8 vCPUs (AMD EPYC).", "rev-vdW-DF2 points that settle a minimum, and its search for lower states, in the DFT code (49 atoms): 26 s on one H100.", "rev-vdW-DF2 points that settle a saddle, and its search for lower states, in the DFT code (49 atoms): 51 s on one H100.", "PBEsol scan of a sheet's lattice constant in the DFT code (3 atoms): 17 s on 8 vCPUs (AMD EPYC).", "PBEsol relaxation of a clean slab, 2 runs (48 atoms): 15 to 191 s each on 16 vCPUs (AMD EPYC, Intel Xeon).", "PBEsol single point of a clean slab, with the search for lower states, in the DFT code (48 atoms): 82 s on 16 vCPUs (Intel Xeon).", "PBEsol states of a free atom in the DFT code (1 atoms): 16 s on 8 vCPUs (AMD EPYC).", "PBEsol points that settle a minimum, and its search for lower states, in the DFT code (49 atoms): 28 s on one H100.", "PBEsol points that settle a saddle, and its search for lower states, in the DFT code (49 atoms): 42 s on one H100.", "HSE06+D3(BJ) single point of a clean slab, with the search for lower states, in the DFT code (48 atoms): 46 s on one H100.", "HSE06+D3(BJ) states of a free atom in the DFT code (1 atoms): 63 s on 8 vCPUs (AMD EPYC).", "HSE06+D3(BJ) single point of a clean slab, for its band edges, in the DFT code (48 atoms): 9 s on one H100.", "HSE06+D3(BJ) single points, with the search for lower states, in the DFT code (49 atoms): 82 s on one H100."]}